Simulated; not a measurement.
{"formula": "Na2Ga2GeS6", "space_group": "Fdd2", "property": "the band gap in LAK, TASK, mTASK or HLE17, semilocal stand-ins for a hybrid", "method": {"name": "a meta-GGA made for gaps, starting from the crystal as relaxed in r²SCAN", "program": "VASP 6.6.1", "settings": {"functional": "HLE17"}, "run_in": "HLE17", "in_general": "Each meta-GGA is self-consistent on the ground state's structure and magnetic order, without spin–orbit coupling. Against measured gaps, our mean signed errors for s–p semiconductors and for insulators over 4.5 eV were: TASK +0.1 and −0.5 eV, mTASK +0.4 and +0.5, LAK −0.2 and −2.4, HLE17 −0.3 and −1.7, and r²SCAN −0.6 and −2.5. All were low for oxides with empty d shells, and TASK averaged −0.7 in oxides and fluorides. VASP gives the levels, and our own scripts find the band edges. Any check in GPAW calls Libxc through a wrapper of our own for LAK and HLE17, and makes some of its PAW files afresh.", "caveats": ["HLE17's authors scaled its exchange and correlation empirically, partly to match semiconductors' measured band gaps, and this crystal may have been among those used."]}, "structure": {"cell": {"a": 12.588, "b": 22.667, "c": 7.322}, "sites": [["Na", "16b", 0.0834, 0.2049, 0], ["Ga", "16b", 0.1092, 0.1171, 0.538], ["Ge", "8a", 0, 0, 0.2536], ["S", "16b", 0.0502, 0.4251, 0.5806], ["S", "16b", 0.0643, 0.3612, 0.0689], ["S", "16b", 0.1109, 0.2735, 0.6763]], "relaxed_in": "r²SCAN", "starting_structure": "a measured one from the Crystallography Open Database"}, "values": {"band_gap_in_HLE17_in_eV": 3.27, "excess_of_the_least_direct_gap_over_the_band_gap_in_HLE17_in_eV": 0}, "notes_on_the_results": {"notes": ["Band gap in HLE17, by VASP, on the structure that r²SCAN gave: 3.27 eV, direct, at Γ.", "Band gap in r²SCAN itself, by our DFT code in the ground state: 3.25 eV, direct, at Γ."]}, "run_times": {"this_calculation": ["VASP, HLE17 ground state and band-edge search (22 atoms, 21 k-points): 8.0 min on 16 vCPUs (AMD EPYC)."]}}